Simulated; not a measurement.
{"formula": "C3H10Mn2N2Se2", "space_group": "Cmc2_1", "property": "phonon spectrum", "method": {"name": "harmonic phonons by finite displacements in r²SCAN+rVV10", "program": "The DFT code for the forces and phonopy 4.13 for the interpolation, with our own scripts for the force constants and sums", "known_error": "In our tests of r²SCAN on magnetic insulators, mostly with a U, the highest optical frequency at Γ, without any longitudinal shift, was typically 1% from the measured one and at worst 35% (17 crystals), and the entropy, which lacks the spins' part, up to 22% too low (4)."}, "notes": ["The force constants are from frozen waves at 6 distinct wavevectors, on a superlattice that is at least 13 Å across.", "The LO–TO splitting is from Born charges and ε∞ found by perturbation theory with PBEsol+U, on the crystal as relaxed in PBEsol+U, with a U of 3.9 eV on Mn, so the longitudinal modes and the highest frequency are less sure than the rest.", "The optical frequencies at Γ are without the shift of the longitudinal modes.", "The sums over the modes are given whether or not the crystal survives to each temperature, and leave out anharmonicity, thermal expansion and the spins' part.", "An instability between the calculated wavevectors could be missed, as could a weak one to a uniform strain.", "The Debye temperature is that of a Debye spectrum with the same mean frequency, and can lie far from the usual one, which rests on the sound waves.", "The dispersion's lines are in the reciprocal axes of the conventional cell, and run from Γ up to the wave that doubles the primitive cell. A point with * is interpolated, which is least sure for the lowest branches, and can make a real mode imaginary. At ζ = 0 the longitudinal modes have their shift for that direction. Only the lowest and the highest modes are listed, and … stands for the rest.", "Wavevectors q are in the reciprocal axes of the conventional cell.", "The remaining notes are on the crystal's structure and ground state.", "Without a U, the gap in r²SCAN+rVV10 of a compound with moments on an open d shell can be several times too narrow.", "r²SCAN+rVV10 can choose the wrong magnetic order, or give one to a crystal that really has none."], "caution": "Some of these results are doubtful; see the notes after them.", "values": {"has_imaginary_modes": null, "highest_frequency_cm-1": 3380, "optical_frequencies_at_gamma_cm-1": [26, 48, 51, 55, 63, 67, 76, 76, 87, 89, 101, 103, 123, 124, 132, 139, 148, 150, 151, 163, 171, 175, 176, 178, 184, 199, 200, 212, 214, 218, 218, 236, 236, 237, 249, 282, 286, 349, 352, 480, 481, 521, 524, 614, 615, 618, 618, 754, 756, 828, 830, 978, 979, 1011, 1019, 1023, 1027, 1058, 1059, 1081, 1083, 1088, 1090, 1097, 1097, 1159, 1161, 1266, 1266, 1279, 1281, 1307, 1309, 1376, 1376, 1385, 1386, 1387, 1389, 1391, 1392, 1453, 1476, 1480, 1485, 1494, 1498, 1620, 1621, 1640, 1641, 2975, 2977, 2999, 3000, 3006, 3006, 3011, 3016, 3043, 3043, 3056, 3057, 3302, 3304, 3306, 3309, 3364, 3364, 3371, 3371], "highest_longitudinal_frequency_at_gamma_cm-1": 3380, "frequencies_at_zone_boundary_cm-1": {"q = (1, 0, 0)": [17, 18, 24, 47, 51, 51, 62, 64, 64, 75, 77, 85, 87, 88, 106, 127, 127, 131, 135, 142, 151, 151, 170, 172, 173, 174, 179, 185, 197, 201, 209, 216, 217, 218, 230, 231, 241, 263, 282, 286, 349, 352, 481, 482, 521, 523, 615, 615, 618, 618, 755, 756, 828, 830, 979, 981, 1011, 1020, 1025, 1027, 1058, 1067, 1081, 1083, 1089, 1090, 1096, 1104, 1159, 1161, 1266, 1266, 1279, 1281, 1307, 1309, 1376, 1376, 1385, 1386, 1387, 1389, 1391, 1392, 1453, 1476, 1480, 1485, 1494, 1498, 1620, 1621, 1640, 1642, 2975, 2977, 2999, 3000, 3006, 3006, 3011, 3016, 3043, 3043, 3056, 3057, 3302, 3304, 3309, 3309, 3364, 3364, 3371, 3371], "q = (1/2, 1/2, 0)": [35, 37, 47, 49, 55, 57, 64, 70, 74, 76, 79, 85, 95, 95, 100, 116, 121, 131, 139, 141, 154, 156, 161, 166, 169, 175, 179, 186, 198, 205, 210, 210, 221, 224, 236, 238, 245, 246, 283, 284, 350, 352, 481, 482, 523, 523, 617, 617, 623, 623, 754, 756, 829, 830, 978, 978, 1012, 1016, 1023, 1026, 1058, 1059, 1081, 1082, 1090, 1090, 1097, 1097, 1158, 1162, 1266, 1266, 1280, 1281, 1306, 1310, 1376, 1379, 1385, 1387, 1388, 1389, 1394, 1394, 1461, 1473, 1478, 1484, 1494, 1500, 1621, 1622, 1640, 1641, 2975, 2978, 2999, 3000, 3006, 3006, 3011, 3017, 3043, 3043, 3057, 3057, 3303, 3305, 3307, 3310, 3364, 3364, 3374, 3374], "q = (0, 0, 1/2)": [36, 36, 42, 42, 59, 59, 66, 66, 77, 77, 80, 80, 97, 97, 107, 107, 123, 123, 140, 140, 155, 155, 161, 161, 171, 171, 189, 189, 200, 200, 213, 213, 220, 220, 242, 242, 244, 244, 284, 284, 351, 351, 482, 482, 524, 524, 619, 619, 619, 619, 755, 755, 829, 829, 978, 978, 1014, 1014, 1024, 1024, 1058, 1058, 1082, 1082, 1088, 1088, 1098, 1098, 1161, 1161, 1266, 1266, 1280, 1280, 1309, 1309, 1377, 1377, 1386, 1386, 1388, 1388, 1394, 1394, 1467, 1467, 1481, 1481, 1497, 1497, 1630, 1630, 1631, 1631, 2977, 2977, 2999, 2999, 3006, 3006, 3014, 3014, 3043, 3043, 3057, 3057, 3305, 3305, 3308, 3308, 3368, 3368, 3370, 3370], "q = (1, 0, 1/2)": [40, 40, 53, 53, 61, 61, 64, 64, 75, 75, 81, 81, 89, 89, 110, 110, 127, 127, 143, 143, 149, 149, 160, 160, 176, 176, 183, 183, 204, 204, 213, 213, 215, 215, 241, 241, 246, 246, 284, 284, 351, 351, 482, 482, 523, 523, 619, 619, 619, 619, 755, 755, 829, 829, 979, 979, 1015, 1015, 1024, 1024, 1059, 1059, 1082, 1082, 1089, 1089, 1099, 1099, 1161, 1161, 1265, 1265, 1280, 1280, 1309, 1309, 1377, 1377, 1387, 1387, 1388, 1388, 1393, 1393, 1467, 1467, 1481, 1481, 1497, 1497, 1630, 1630, 1632, 1632, 2977, 2977, 2999, 2999, 3006, 3006, 3014, 3014, 3043, 3043, 3057, 3057, 3305, 3305, 3307, 3307, 3367, 3367, 3370, 3370], "q = (1/2, 1/2, 1/2)": [55, 55, 56, 56, 62, 62, 68, 68, 76, 76, 78, 78, 91, 91, 112, 112, 122, 122, 137, 137, 156, 156, 167, 167, 173, 173, 182, 182, 195, 195, 214, 214, 217, 217, 242, 242, 243, 243, 284, 284, 352, 352, 483, 483, 524, 524, 622, 622, 623, 623, 755, 755, 830, 830, 978, 978, 1014, 1014, 1024, 1024, 1058, 1058, 1081, 1081, 1089, 1089, 1098, 1098, 1161, 1161, 1265, 1265, 1280, 1280, 1309, 1309, 1378, 1378, 1387, 1387, 1387, 1387, 1396, 1396, 1471, 1471, 1481, 1481, 1496, 1496, 1631, 1631, 1632, 1632, 2977, 2977, 2999, 2999, 3006, 3006, 3014, 3014, 3043, 3043, 3056, 3056, 3306, 3306, 3309, 3309, 3368, 3368, 3368, 3368]}, "dispersion_cm-1": {"(ζ, 0, 0)": {"ζ = 0": [0, 0, 0, 26, 48, 51, 55, 63, 67, 76, 77, 87, 89, 101, 103, 123, 124, "…", 3309, 3310, 3364, 3364, 3371, 3371], "ζ = 1/2*": [12, 12, 24, 39, 49, 51, 53, 64, 66, 76, 76, 87, 87, 97, 103, 125, "…", 3310, 3364, 3364, 3371, 3371], "ζ = 1": [17, 18, 24, 47, 51, 51, 62, 64, 64, 75, 77, 85, 87, 88, 106, 127, "…", 3309, 3364, 3364, 3371, 3371]}, "(0, ζ, 0)": {"ζ = 0": [0, 0, 0, 26, 48, 51, 55, 63, 67, 76, 76, 87, 89, 102, 103, 123, 124, "…", 3309, 3364, 3364, 3371, 3380], "ζ = 1/2*": [35, 36, 44, 51, 54, 57, 67, 71, 73, 77, 81, 84, 87, 99, 101, "…", 3310, 3364, 3364, 3374, 3374], "ζ = 1": [17, 18, 24, 47, 51, 51, 62, 64, 64, 75, 77, 85, 87, 88, 106, 127, "…", 3309, 3364, 3364, 3371, 3371]}, "(0, 0, ζ)": {"ζ = 0": [0, 0, 0, 26, 48, 51, 55, 63, 67, 76, 76, 87, 89, 101, 103, 123, 124, "…", 3306, 3314, 3364, 3371, 3371, 3371], "ζ = 1/4*": [19, 22, 45, 50, 50, 51, 52, 63, 69, 72, 78, 82, 93, 100, 107, "…", 3312, 3365, 3370, 3370, 3370], "ζ = 1/2": [36, 36, 42, 42, 59, 59, 66, 66, 77, 77, 80, 80, 97, 97, 107, 107, 123, 123, 140, 140, 155, 155, 161, 161, 171, 171, 189, 189, 200, 200, "…", 3057, 3057, 3305, 3305, 3308, 3308, 3368, 3368, 3370, 3370]}}, "density_of_states": {"bin_width_cm-1": 200, "percent_of_modes": [26, 11, 4, 5, 4, 12, 12, 5, 4, 0, 0, 0, 0, 0, 4, 7, 7]}, "mean_frequency_cm-1": 1125, "mean_frequency_by_element_cm-1": {"N": 638, "H": 1709, "Mn": 166, "C": 805, "Se": 133}, "debye_temperature_of_the_mean_frequency_K": 2159, "widest_gap_cm-1": 1333, "branch_groups": [{"branches": 38, "range_cm-1": [0, 263], "kinetic_energy_percent": {"Se": 31, "Mn": 29, "C": 16, "N": 12, "H": 12}}, {"branches": 2, "range_cm-1": [282, 292], "kinetic_energy_percent": {"C": 32, "Mn": 32, "N": 22, "H": 11}}, {"branches": 2, "range_cm-1": [349, 353], "kinetic_energy_percent": {"N": 47, "C": 30, "H": 18}}, {"branches": 2, "range_cm-1": [480, 483], "kinetic_energy_percent": {"N": 64, "H": 18, "C": 14}}, {"branches": 2, "range_cm-1": [521, 525], "kinetic_energy_percent": {"N": 41, "C": 29, "H": 28}}, {"branches": 4, "range_cm-1": [614, 624], "kinetic_energy_percent": {"H": 88, "N": 12}}, {"branches": 2, "range_cm-1": [754, 757], "kinetic_energy_percent": {"H": 93}}, {"branches": 2, "range_cm-1": [828, 830], "kinetic_energy_percent": {"H": 83, "C": 15}}, {"branches": 2, "range_cm-1": [978, 982], "kinetic_energy_percent": {"C": 55, "N": 31, "H": 14}}, {"branches": 4, "range_cm-1": [1011, 1028], "kinetic_energy_percent": {"H": 61, "C": 31}}, {"branches": 2, "range_cm-1": [1058, 1067], "kinetic_energy_percent": {"C": 53, "H": 29, "N": 18}}, {"branches": 6, "range_cm-1": [1081, 1105], "kinetic_energy_percent": {"H": 65, "C": 24, "N": 11}}, {"branches": 2, "range_cm-1": [1158, 1162], "kinetic_energy_percent": {"H": 52, "C": 35, "N": 12}}, {"branches": 2, "range_cm-1": [1265, 1267], "kinetic_energy_percent": {"H": 67, "C": 31}}, {"branches": 2, "range_cm-1": [1279, 1281], "kinetic_energy_percent": {"H": 74, "C": 23}}, {"branches": 2, "range_cm-1": [1306, 1310], "kinetic_energy_percent": {"H": 88, "C": 12}}, {"branches": 2, "range_cm-1": [1376, 1379], "kinetic_energy_percent": {"H": 85}}, {"branches": 6, "range_cm-1": [1385, 1396], "kinetic_energy_percent": {"H": 78, "C": 19}}, {"branches": 4, "range_cm-1": [1453, 1485], "kinetic_energy_percent": {"H": 93}}, {"branches": 2, "range_cm-1": [1494, 1500], "kinetic_energy_percent": {"H": 92}}, {"branches": 4, "range_cm-1": [1620, 1642], "kinetic_energy_percent": {"H": 93}}, {"branches": 2, "range_cm-1": [2975, 2978], "kinetic_energy_percent": {"H": 95}}, {"branches": 6, "range_cm-1": [2999, 3017], "kinetic_energy_percent": {"H": 93}}, {"branches": 2, "range_cm-1": [3043, 3043], "kinetic_energy_percent": {"H": 90}}, {"branches": 2, "range_cm-1": [3056, 3058], "kinetic_energy_percent": {"H": 90}}, {"branches": 4, "range_cm-1": [3302, 3314], "kinetic_energy_percent": {"H": 96}}, {"branches": 4, "range_cm-1": [3364, 3380], "kinetic_energy_percent": {"H": 91}}], "zero_point_energy_meV_per_atom": 209.3, "vibrational_free_energy_meV_per_atom": {"50 K": 209, "100 K": 207, "200 K": 199, "298 K": 186, "600 K": 126, "1000 K": 8}, "vibrational_entropy_J_per_K_mol_atoms": {"50 K": 2.0, "100 K": 5.3, "200 K": 10.5, "298 K": 14.4, "600 K": 23.6, "1000 K": 32.5}, "isochoric_heat_capacity_J_per_K_mol_atoms": {"50 K": 3.3, "100 K": 6.2, "200 K": 8.9, "298 K": 10.8, "600 K": 15.6, "1000 K": 19.2}, "isochoric_specific_heat_at_298_K_J_per_g_K": 0.599, "mean_on_site_force_constant_N_per_m": {"N": 744, "H": 237, "Mn": 117, "C": 808, "Se": 106}, "rms_displacement_along_one_axis_at_298_K_Å": null, "rms_displacement_along_one_axis_at_0_K_Å": null, "rms_displacement_by_axis_at_298_K_Å": null}, "structure": {"cell": {"a": 20.244, "b": 6.594, "c": 6.54}, "sites": [["N", "8b", 0.1247, 0.1946, 0], ["H", "4a", 0, 0.0116, 0.0043], ["H", "4a", 0, 0.2136, 0.182], ["H", "8b", 0.0608, 0.4311, 0.93], ["H", "8b", 0.0611, 0.231, 0.7531], ["H", "8b", 0.1293, 0.0405, -0.0137], ["H", "8b", 0.1278, 0.2256, 0.1532], ["Mn", "8b", 0.2101, 0.3426, 0.8643], ["C", "4a", 0, 0.1775, 0.0181], ["C", "8b", 0.0614, 0.2655, 0.9168], ["Se", "8b", 0.184, 0.3026, 0.4881]], "relaxed_in": "r²SCAN+rVV10", "starting_structure": "a measured one from the Crystallography Open Database"}, "ground_state": {"method": "r²SCAN+rVV10", "program": "dft", "energy_above_hull_meV_per_atom": 57, "magnetic_order": "antiferromagnetic"}, "notes_on_the_results": {"notes": ["The mode of 26 cm⁻¹ at Γ is within the calculation's noise of zero, and so might be imaginary.", "The zone's boundary is listed only where a wave doubles the cell. The softest mode there has 51% of its kinetic energy on Se and 38% on Mn, and moves the atoms mostly along b.", "A mode at Γ or on the zone's boundary is too soft, beside the calculation's noise, to be sure of its frequency or that it's real, so the displacements are unsettled and may be far off, and the sums at 50 to 200 K are less sure than the rest.", "The forces are those of its calculated antiferromagnetic order at 0 K.", "The remaining notes are on the crystal's structure and ground state.", "A non-collinear magnetic order, of which none was calculated, is likely to be lower."]}, "run_times": {"this_property": ["r²SCAN+rVV10 single point, 266 runs (spin-polarised): from 21 s (38 atoms, 48 k-points) to 75 s (76 atoms, 24 k-points) on 16 vCPUs (AMD EPYC), summing to 3.6 h.", "PBEsol+U single point (38 atoms, 24 k-points, spin-polarised): 35 s on 4 vCPUs (Intel Xeon).", "PBEsol+U single point (38 atoms, 120 k-points, spin-polarised): 33 s on 16 vCPUs (AMD EPYC).", "PBEsol+U relaxation (38 atoms, 24 k-points, spin-polarised, 7 steps): 26 s on 16 vCPUs (AMD EPYC).", "PBEsol+U single point with band energies, 2 runs (38 atoms, 120 k-points, spin-polarised): 41 s (bands at 11 k-points) and 59 s (bands at 55 k-points) on 16 vCPUs (AMD EPYC).", "PBEsol+U DFPT permittivity and Born charges with their ground state (38 atoms, 24 k-points, further k-points of its own for the field's response, spin-polarised): 58 s on 16 vCPUs (AMD EPYC).", "phonopy, phonon spectrum and thermal properties from given force constants (38 atoms): 12 s on 4 vCPUs (AMD EPYC).", "phonopy, phonon density of states from given force constants (38 atoms): 5 s on 4 vCPUs (AMD EPYC).", "phonopy, phonon dispersion from given force constants (38 atoms): 2 s on 4 vCPUs (AMD EPYC).", "Together these used 58 vCPU-hours."]}}